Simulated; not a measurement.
{"material": "Ru₂P on ZnO(10-10)", "family": "contacts to zinc oxide and gallium oxide", "design": {"semiconductor": "ZnO", "face": "(10-10)", "contact": "Ru2P"}, "name": "Ru₂P on ZnO(10-10)", "semiconductor": "ZnO", "semiconductor_face": "(10-10)", "contact": "Ru2P", "contact_structure": "relaxed from COD 9009203", "contact_space_group": "Pnma", "spin": "none, so any magnetic order is left out", "terminating_element": null, "segregated_element": null, "method": "Periodic cells of alternating semiconductor and contact, each with two interfaces and its own orientation of the contact, which takes the strain. The learned potential PET-MAD chose each cell's endings and arrangement. Our DFT code then relaxed all but the semiconductor's middle in r²SCAN (PAW, 480 eV). A barrier joins r²SCAN's Fermi level to the bulk's HSE06 band edges through the electrostatic potential in that middle, with spin–orbit coupling in the valence edge. It and the interface energy are means of the cell's two interfaces. The interface energy is against the bulk semiconductor and the strained contact, whose strain energy is the learned potential's, at the chemical potentials given, which are in the middle of any range that is left free, and against the pure element for any added atoms. That with no reservoir has each cell at the potentials that favour it least, of those that the two crystals allow. A relaxation has settled once its forces are under 0.12 eV/Å and the next step promises under 0.03 eV, or once they are under 0.35 eV/Å and two steps have gained under 0.03 eV.", "check_against_measurements": {"summary": "This method failed its comparison with measurements on such contacts. Against published electron barriers of 28 contacts on ZnO and β-Ga₂O₃, it was 0.57 eV off (root mean square), and 0.28 eV too low on average. The difference between two contacts was 0.75 eV off, which is worse than the 0.25 eV of predicting none, as it makes barriers vary with the metal far more than measured ones do. Compounds and interface energies are unchecked. That comparison came before the search was made to favour stoichiometric faces, and a rerun of most of its cases was still worse than predicting none. The calculated gaps of ZnO and β-Ga₂O₃ are only 2.50 and 4.19 eV, against a measured 3.35 (as quoted in Allen's thesis, University of Canterbury, 2008) and 4.88 (as quoted by Mock et al., Physical Review B 96, 245205, 2017), so hole barriers are probably too low. So these values are this method's, and aren't known to be a real contact's.", "properties": {}}, "notes": ["with one cell, the barrier is that of the arrangement found, and another search could give a different one", "every interface is clean and at 0 K; the search lets the outer 3 to 4 Å of each crystal mix, which for a reactive metal can take up most or all of the contact, as that may be only 11 Å thick", "the search is short and can miss the lowest arrangement, and the barriers have no image lowering or band bending", "the k-mesh is shifted to leave out the zone's centre, so states at a band's very edge aren't sampled; a negative barrier means that the Fermi level lies in the band, and its size is rough", "VASP supplied the band edges' small steps from the k-mesh to the true extrema, and the spin–orbit shift", "in choosing the cells, any more or less O than a stoichiometric face has was priced at whichever end of the semiconductor's range of chemical potentials favours it least"], "caution": "Some of these results are doubtful; see the notes after them.", "electron_barrier_eV": -0.03, "hole_barrier_eV": 2.53, "hse06_band_gap_eV": 2.5, "interface_energy_J_per_m2": 1.38, "interface_energy_with_no_reservoir_J_per_m2": 1.65, "values_are": "means over the cells", "cells_without_a_result": 0, "barrier_standard_error_eV": 0.27, "barrier_standard_error_is": "from the 0.27 eV by which such a contact's cells usually scatter", "chemical_potentials_against_the_elements_eV": {"Zn": -1.64, "O": -1.64, "Ru": -0.33, "P": -0.66}, "cells": [{"contact_face": "(001)", "contact_strains_percent": [6.0, -5.7], "area_angstrom2": 67.7, "formula": "O64P32Ru57Zn64", "electron_barrier_eV": -0.03, "hole_barrier_eV": 2.53, "interface_energy_J_per_m2": 1.38, "rough_electron_barriers_at_the_semiconductors_upper_and_lower_faces_from_the_field_in_its_middle_eV": [-0.11, 0.05], "k_mesh": [4, 2, 1], "largest_force_eV_per_angstrom": 0.113, "relaxation_settled": true, "thickest_mixed_layer_angstrom": 0.0, "contact_atoms": 89, "contact_atoms_over_3.6_angstrom_from_the_semiconductors": 69, "structure_from_the_learned_potential": {"lattice_angstrom": [[3.239, 5.226, 0.0], [-9.716, 5.226, 0.0], [1.48, -3.616, 40.265]], "species": ["Ru", "Ru", "Ru", "P", "P", "P", "Ru", "Ru", "Ru", "Ru", "Ru", "P", "P", "P", "Ru", "Ru", "Ru", "P", "Zn", "Zn", "Zn", "O", "Zn", "O", "O", "O", "O", "O", "O", "Zn", "Zn", "Zn", "O", "Zn", "Zn", "Zn", "Zn", "O", "O", "O", "O", "Zn", "O", "O", "O", "O", "Zn", "Zn", "Zn", "Zn", "Zn", "O", "Zn", "O", "Zn", "O", "Zn", "O", "Zn", "O", "Zn", "O", "Zn", "O", "Zn", "O", "Zn", "O", "Zn", "O", "Zn", "O", "Zn", "O", "Zn", "O", "Zn", "O", "Zn", "O", "Zn", "O", "Zn", "O", "Zn", "O", "Zn", "O", "Zn", "O", "Zn", "O", "Zn", "O", "Zn", "O", "Zn", "O", "Zn", "O", "Zn", "O", "Zn", "O", "Zn", "O", "Zn", "O", "Zn", "O", "Zn", "O", "Zn", "O", "Zn", "Zn", "Zn", "Zn", "O", "O", "O", "O", "Zn", "O", "Zn", "O", "Zn", "Zn", "O", "O", "O", "Zn", "O", "Zn", "O", "O", "Zn", "Zn", "O", "Zn", "O", "Zn", "Zn", "Zn", "O", "O", "P", "P", "Ru", "Ru", "P", "P", "Ru", "Ru", "Ru", "Ru", "Ru", "P", "P", "P", "Ru", "Ru", "Ru", "Ru", "Ru", "Ru", "P", "P", "P", "Ru", "Ru", "Ru", "Ru", "Ru", "Ru", "P", "P", "P", "Ru", "Ru", "Ru", "Ru", "Ru", "Ru", "P", "P", "P", "Ru", "Ru", "Ru", "Ru", "Ru", "Ru", "P", "P", "P", "Ru", "Ru", "Ru", "Ru", "Ru", "Ru", "P", "P", "P", "Ru", "Ru", "Ru", "Ru", "Ru", "Ru", "P", "P", "P", "Ru", "Ru", "Ru"], "cartesian_positions_angstrom": [[-0.361, 4.454, -14.651], [-6.398, 7.829, -14.416], [-2.92, 6.047, -14.588], [-0.724, 6.91, -14.213], [2.761, 5.129, -13.942], [-3.474, 8.447, -13.851], [0.579, 2.002, -13.698], [-5.45, 5.205, -13.664], [-2.915, 3.61, -13.514], [-8.208, 4.678, -12.973], [1.082, 6.252, -12.893], [-7.062, 6.587, -12.584], [0.201, 4.066, -12.521], [-3.404, 5.648, -12.388], [-1.999, 7.516, -12.361], [-4.949, 7.417, -12.055], [-7.322, 8.852, -12.101], [-1.531, 2.928, -11.849], [-8.164, 5.109, -10.404], [-4.913, 5.196, -10.355], [-1.674, 5.524, -10.395], [-4.908, 3.198, -10.384], [1.606, 5.431, -10.333], [-4.826, 8.327, -10.176], [-1.652, 3.321, -10.262], [1.718, 3.408, -10.088], [-6.537, 5.734, -9.37], [0.033, 0.696, -9.37], [-0.054, 5.911, -9.358], [-6.471, 7.711, -9.29], [-3.362, 2.664, -9.309], [-3.209, 7.77, -9.286], [-3.28, 5.769, -9.284], [0.151, 2.632, -9.29], [-6.478, 10.423, -7.504], [-6.496, 5.189, -7.462], [-0.009, 5.24, -7.475], [-6.469, 8.445, -7.461], [-3.219, 8.434, -7.455], [-0.007, 3.262, -7.47], [-3.241, 3.225, -7.472], [-3.247, 5.209, -7.408], [1.625, 5.846, -6.571], [-8.112, 5.852, -6.559], [-4.883, 5.84, -6.537], [-1.616, 5.846, -6.528], [-1.612, 2.598, -6.534], [-8.096, 7.835, -6.522], [-4.856, 7.822, -6.519], [-1.613, 7.822, -6.498], [-1.617, 5.221, -4.647], [-1.62, 3.241, -4.684], [1.621, 5.237, -4.673], [1.617, 3.255, -4.675], [-4.862, 5.233, -4.651], [-4.854, 3.254, -4.663], [-8.099, 5.235, -4.669], [-4.856, 8.478, -4.673], [-3.239, 2.62, -3.74], [0.0, 5.866, -3.74], [0.0, 2.62, -3.74], [0.0, 0.64, -3.74], [-3.239, 7.846, -3.74], [-3.239, 5.866, -3.74], [-6.478, 7.846, -3.74], [-6.478, 5.866, -3.74], [0.0, 5.233, -1.87], [0.0, 3.253, -1.87], [0.0, 0.008, -1.87], [-6.478, 8.479, -1.87], [-3.239, 5.233, -1.87], [-3.239, 3.253, -1.87], [-6.478, 5.233, -1.87], [-3.239, 8.479, -1.87], [-1.619, 2.62, -0.935], [1.619, 5.866, -0.935], [1.619, 2.62, -0.935], [-8.097, 5.866, -0.935], [-4.858, 2.62, -0.935], [-1.619, 5.866, -0.935], [-4.858, 7.846, -0.935], [-4.858, 5.866, -0.935], [1.619, 5.233, 0.935], [1.619, 3.253, 0.935], [-8.097, 5.233, 0.935], [-4.858, 8.479, 0.935], [-1.619, 5.233, 0.935], [-1.619, 3.253, 0.935], [-4.858, 5.233, 0.935], [-4.858, 3.253, 0.935], [0.0, 2.62, 1.87], [0.0, 0.64, 1.87], [-6.478, 7.846, 1.87], [-6.478, 5.866, 1.87], [-3.239, 2.62, 1.87], [0.0, 5.866, 1.87], [-3.239, 7.846, 1.87], [-3.239, 5.866, 1.87], [0.0, 0.008, 3.74], [-6.478, 8.479, 3.74], [-6.478, 5.233, 3.74], [-3.239, 8.479, 3.74], [0.0, 5.233, 3.74], [0.0, 3.253, 3.74], [-3.239, 5.233, 3.74], [-3.239, 3.253, 3.74], [1.622, 2.624, 4.67], [-8.102, 5.866, 4.693], [-4.86, 7.853, 4.657], [-4.857, 5.874, 4.668], [-1.616, 2.598, 4.63], [1.617, 5.842, 4.711], [-4.862, 2.609, 4.63], [-1.611, 5.857, 4.68], [-1.581, 5.194, 6.519], [-4.87, 5.23, 6.512], [-8.118, 5.24, 6.555], [1.63, 5.213, 6.573], [-4.872, 3.252, 6.498], [-1.61, 3.221, 6.509], [-4.875, 8.481, 6.537], [1.622, 3.233, 6.572], [-3.255, 2.563, 7.343], [-3.206, 5.862, 7.413], [-3.241, 7.844, 7.413], [-6.477, 5.845, 7.482], [-0.013, 2.607, 7.452], [-6.462, 7.826, 7.478], [-0.014, 0.627, 7.558], [-0.002, 5.814, 7.564], [-3.255, 3.194, 9.181], [-3.273, 5.161, 9.192], [-3.286, 8.406, 9.298], [-6.503, 5.173, 9.337], [-0.076, 3.307, 9.339], [-6.44, 8.47, 9.369], [-6.448, 10.445, 9.435], [0.09, 5.276, 9.443], [-4.821, 5.704, 10.182], [1.594, 2.709, 10.177], [-8.056, 5.942, 10.225], [-1.658, 2.564, 10.219], [-4.884, 2.891, 10.353], [-4.827, 7.774, 10.351], [1.681, 5.858, 10.461], [-1.689, 6.002, 10.485], [-2.844, 3.541, 12.012], [-2.015, 5.534, 12.038], [-4.861, 4.692, 12.205], [-7.784, 6.386, 12.264], [1.024, 3.41, 12.476], [-5.408, 6.942, 12.59], [2.093, 5.487, 12.66], [-4.235, 8.928, 12.841], [-0.513, 4.755, 13.546], [-3.381, 6.42, 13.668], [-6.795, 8.312, 13.781], [-8.925, 5.158, 13.852], [-5.551, 3.224, 13.954], [-2.509, 1.366, 14.065], [-3.232, 3.56, 14.234], [0.415, 2.289, 14.378], [-6.161, 5.739, 14.412], [-1.337, 6.544, 15.595], [-4.657, 8.106, 15.541], [1.711, 4.716, 15.485], [-4.004, 5.822, 15.811], [-7.26, 7.562, 15.849], [-0.756, 4.098, 15.751], [-5.279, 3.822, 16.192], [-8.482, 5.524, 16.052], [-1.948, 2.084, 16.162], [-2.642, 4.5, 17.065], [-5.968, 6.189, 17.17], [0.555, 2.693, 17.157], [-3.853, 2.525, 17.473], [-7.197, 4.169, 17.428], [-0.65, 0.681, 17.388], [-3.276, 7.039, 17.705], [-6.412, 8.857, 17.616], [-0.002, 5.328, 17.633], [-4.779, 4.532, 19.05], [-8.067, 6.209, 19.054], [-1.601, 2.763, 19.026], [-2.304, 5.128, 19.226], [-5.484, 6.85, 19.277], [0.942, 3.341, 19.271], [-1.068, 7.12, 19.579], [-4.245, 8.842, 19.596], [2.17, 5.342, 19.527], [-3.596, 6.466, 20.663], [-6.853, 8.187, 20.558], [-0.379, 4.719, 20.55], [-5.582, 3.259, 20.924], [-8.871, 4.956, 20.843], [-2.381, 1.483, 20.835], [-3.045, 3.868, 21.072], [-6.274, 5.595, 21.103], [0.14, 2.086, 21.08], [-1.487, 6.451, 22.534], [-4.712, 8.145, 22.613], [1.858, 4.778, 22.38], [-3.944, 5.901, 22.863], [-7.101, 7.602, 22.726], [-0.849, 4.145, 22.676], [-5.145, 3.914, 23.055], [-8.401, 5.621, 22.923], [-2.012, 2.153, 22.947], [-2.626, 4.488, 24.233], [-5.95, 6.204, 24.197], [0.625, 2.816, 23.783], [-3.894, 2.437, 24.416], [-7.2, 4.229, 24.414], [-0.758, 0.642, 24.298], [-3.089, 7.19, 24.689], [-6.483, 8.899, 24.707], [0.132, 5.398, 24.438]]}, "structure_relaxed_in_r2scan": {"lattice_angstrom": [[3.239, 5.226, 0.0], [-9.716, 5.226, 0.0], [1.467, -3.478, 40.321]], "species": ["Ru", "Ru", "Ru", "P", "P", "P", "Ru", "Ru", "Ru", "Ru", "Ru", "P", "P", "P", "Ru", "Ru", "Ru", "P", "Zn", "Zn", "Zn", "O", "Zn", "O", "O", "O", "O", "O", "O", "Zn", "Zn", "Zn", "O", "Zn", "Zn", "Zn", "Zn", "O", "O", "O", "O", "Zn", "O", "O", "O", "O", "Zn", "Zn", "Zn", "Zn", "Zn", "O", "Zn", "O", "Zn", "O", "Zn", "O", "Zn", "O", "Zn", "O", "Zn", "O", "Zn", "O", "Zn", "O", "Zn", "O", "Zn", "O", "Zn", "O", "Zn", "O", "Zn", "O", "Zn", "O", "Zn", "O", "Zn", "O", "Zn", "O", "Zn", "O", "Zn", "O", "Zn", "O", "Zn", "O", "Zn", "O", "Zn", "O", "Zn", "O", "Zn", "O", "Zn", "O", "Zn", "O", "Zn", "O", "Zn", "O", "Zn", "O", "Zn", "O", "Zn", "Zn", "Zn", "Zn", "O", "O", "O", "O", "Zn", "O", "Zn", "O", "Zn", "Zn", "O", "O", "O", "Zn", "O", "Zn", "O", "O", "Zn", "Zn", "O", "Zn", "O", "Zn", "Zn", "Zn", "O", "O", "P", "P", "Ru", "Ru", "P", "P", "Ru", "Ru", "Ru", "Ru", "Ru", "P", "P", "P", "Ru", "Ru", "Ru", "Ru", "Ru", "Ru", "P", "P", "P", "Ru", "Ru", "Ru", "Ru", "Ru", "Ru", "P", "P", "P", "Ru", "Ru", "Ru", "Ru", "Ru", "Ru", "P", "P", "P", "Ru", "Ru", "Ru", "Ru", "Ru", "Ru", "P", "P", "P", "Ru", "Ru", "Ru", "Ru", "Ru", "Ru", "P", "P", "P", "Ru", "Ru", "Ru", "Ru", "Ru", "Ru", "P", "P", "P", "Ru", "Ru", "Ru"], "cartesian_positions_angstrom": [[-0.406, 4.564, -14.654], [-6.44, 7.826, -14.476], [-2.907, 6.067, -14.606], [-0.712, 7.003, -14.213], [2.744, 5.253, -13.973], [-3.53, 8.486, -13.828], [0.596, 2.091, -13.748], [-5.451, 5.208, -13.657], [-2.89, 3.688, -13.457], [-8.232, 4.747, -12.978], [1.053, 6.292, -12.825], [-7.064, 6.634, -12.606], [0.184, 4.142, -12.522], [-3.431, 5.718, -12.4], [-1.99, 7.563, -12.38], [-4.938, 7.467, -12.066], [-7.33, 8.913, -12.145], [-1.524, 2.987, -11.825], [-8.175, 5.109, -10.412], [-4.906, 5.295, -10.351], [-1.644, 5.616, -10.426], [-4.915, 3.288, -10.378], [1.616, 5.489, -10.331], [-4.832, 8.365, -10.124], [-1.64, 3.375, -10.235], [1.716, 3.474, -10.096], [-6.556, 5.782, -9.371], [0.038, 0.737, -9.361], [-0.046, 5.978, -9.342], [-6.488, 7.758, -9.29], [-3.361, 2.734, -9.335], [-3.19, 7.831, -9.291], [-3.244, 5.829, -9.284], [0.156, 2.678, -9.304], [-6.475, 10.458, -7.52], [-6.497, 5.222, -7.483], [-0.009, 5.276, -7.495], [-6.476, 8.482, -7.441], [-3.217, 8.47, -7.433], [-0.003, 3.297, -7.462], [-3.242, 3.266, -7.466], [-3.236, 5.248, -7.429], [1.626, 5.871, -6.562], [-8.11, 5.874, -6.546], [-4.88, 5.865, -6.537], [-1.611, 5.872, -6.514], [-1.613, 2.622, -6.55], [-8.1, 7.856, -6.524], [-4.857, 7.845, -6.529], [-1.606, 7.847, -6.503], [-1.616, 5.223, -4.658], [-1.621, 3.245, -4.677], [1.621, 5.244, -4.687], [1.617, 3.263, -4.662], [-4.862, 5.241, -4.669], [-4.855, 3.263, -4.651], [-8.099, 5.237, -4.68], [-4.856, 8.482, -4.662], [-3.239, 2.62, -3.74], [0.0, 5.866, -3.74], [0.0, 2.62, -3.74], [0.0, 0.64, -3.74], [-3.239, 7.846, -3.74], [-3.239, 5.866, -3.74], [-6.478, 7.846, -3.74], [-6.478, 5.866, -3.74], [0.0, 5.233, -1.87], [0.0, 3.253, -1.87], [0.0, 0.008, -1.87], [-6.478, 8.479, -1.87], [-3.239, 5.233, -1.87], [-3.239, 3.253, -1.87], [-6.478, 5.233, -1.87], [-3.239, 8.479, -1.87], [-1.619, 2.62, -0.935], [1.619, 5.866, -0.935], [1.619, 2.62, -0.935], [-8.097, 5.866, -0.935], [-4.858, 2.62, -0.935], [-1.619, 5.866, -0.935], [-4.858, 7.846, -0.935], [-4.858, 5.866, -0.935], [1.619, 5.233, 0.935], [1.619, 3.253, 0.935], [-8.097, 5.233, 0.935], [-4.858, 8.479, 0.935], [-1.619, 5.233, 0.935], [-1.619, 3.253, 0.935], [-4.858, 5.233, 0.935], [-4.858, 3.253, 0.935], [0.0, 2.62, 1.87], [0.0, 0.64, 1.87], [-6.478, 7.846, 1.87], [-6.478, 5.866, 1.87], [-3.239, 2.62, 1.87], [0.0, 5.866, 1.87], [-3.239, 7.846, 1.87], [-3.239, 5.866, 1.87], [0.0, 0.008, 3.74], [-6.478, 8.479, 3.74], [-6.478, 5.233, 3.74], [-3.239, 8.479, 3.74], [0.0, 5.233, 3.74], [0.0, 3.253, 3.74], [-3.239, 5.233, 3.74], [-3.239, 3.253, 3.74], [1.622, 2.626, 4.685], [-8.102, 5.869, 4.679], [-4.861, 7.853, 4.668], [-4.856, 5.874, 4.657], [-1.615, 2.598, 4.642], [1.615, 5.843, 4.703], [-4.863, 2.608, 4.641], [-1.611, 5.857, 4.675], [-1.584, 5.201, 6.535], [-4.862, 5.236, 6.519], [-8.118, 5.25, 6.559], [1.621, 5.219, 6.584], [-4.874, 3.26, 6.49], [-1.614, 3.23, 6.5], [-4.876, 8.492, 6.528], [1.618, 3.24, 6.569], [-3.258, 2.574, 7.362], [-3.208, 5.879, 7.411], [-3.245, 7.859, 7.431], [-6.474, 5.86, 7.458], [-0.022, 2.617, 7.47], [-6.458, 7.838, 7.498], [-0.015, 0.641, 7.53], [-0.007, 5.826, 7.567], [-3.261, 3.242, 9.17], [-3.283, 5.205, 9.22], [-3.273, 8.445, 9.294], [-6.483, 5.213, 9.342], [-0.09, 3.325, 9.333], [-6.442, 8.486, 9.369], [-6.462, 10.453, 9.434], [0.079, 5.288, 9.479], [-4.831, 5.788, 10.189], [1.584, 2.715, 10.155], [-8.066, 5.971, 10.176], [-1.665, 2.576, 10.246], [-4.877, 2.885, 10.339], [-4.805, 7.852, 10.396], [1.687, 5.873, 10.438], [-1.678, 6.0, 10.477], [-2.864, 3.537, 11.986], [-2.013, 5.514, 12.035], [-4.9, 4.654, 12.209], [-7.872, 6.382, 12.263], [1.001, 3.407, 12.46], [-5.468, 6.905, 12.618], [2.1, 5.491, 12.738], [-4.277, 8.91, 12.882], [-0.524, 4.738, 13.525], [-3.387, 6.408, 13.654], [-6.831, 8.302, 13.803], [-8.921, 5.144, 13.926], [-5.554, 3.219, 13.962], [-2.572, 1.373, 14.082], [-3.216, 3.575, 14.208], [0.379, 2.28, 14.381], [-6.306, 5.67, 14.396], [-1.303, 6.586, 15.534], [-4.732, 8.116, 15.584], [1.665, 4.712, 15.52], [-4.025, 5.868, 15.814], [-7.338, 7.573, 15.857], [-0.837, 4.165, 15.748], [-5.294, 3.874, 16.182], [-8.558, 5.52, 16.156], [-1.958, 2.121, 16.163], [-2.687, 4.554, 17.084], [-5.995, 6.245, 17.118], [0.515, 2.764, 17.138], [-3.863, 2.563, 17.436], [-7.183, 4.179, 17.416], [-0.703, 0.723, 17.397], [-3.482, 7.026, 17.85], [-6.542, 8.834, 17.725], [-0.098, 5.355, 17.72], [-4.787, 4.745, 19.021], [-7.999, 6.484, 19.051], [-1.538, 2.977, 19.02], [-2.293, 5.304, 19.232], [-5.49, 7.009, 19.283], [0.939, 3.505, 19.287], [-1.045, 7.322, 19.586], [-4.25, 9.061, 19.607], [2.158, 5.527, 19.571], [-3.545, 6.724, 20.683], [-6.814, 8.392, 20.599], [-0.339, 4.931, 20.602], [-5.545, 3.498, 20.903], [-8.832, 5.196, 20.85], [-2.365, 1.727, 20.843], [-3.016, 4.082, 21.106], [-6.29, 5.774, 21.153], [0.172, 2.269, 21.139], [-1.514, 6.611, 22.573], [-4.748, 8.332, 22.593], [1.869, 4.975, 22.401], [-3.914, 6.109, 22.886], [-7.089, 7.809, 22.78], [-0.829, 4.364, 22.744], [-5.079, 4.107, 23.075], [-8.397, 5.807, 22.992], [-1.996, 2.364, 22.991], [-2.611, 4.685, 24.302], [-5.909, 6.397, 24.222], [0.631, 3.024, 23.818], [-3.897, 2.612, 24.476], [-7.17, 4.416, 24.431], [-0.762, 0.83, 24.305], [-3.158, 7.398, 24.709], [-6.477, 9.102, 24.705], [0.154, 5.616, 24.516]]}}], "notes_on_the_results": {"notes": ["at electron barriers under 0.37 eV the Fermi level is inside r²SCAN's own conduction band, whose electrons may hold the barrier up", "the search could add or remove atoms at the chemical potentials given, as if from a reservoir, and the interface energy includes what that gained; had the two crystals been their only source, with pure elements left over, the same cells would give 1.65 J/m², or less if those elements reacted in turn"]}, "run_times": ["structure search with the learned potential PET-MAD (217 atoms): 884 s on 16 vCPUs (AMD EPYC).", "r²SCAN relaxation in our DFT code (217 atoms): 794 s on 16 vCPUs (Intel Xeon).", "r²SCAN single point in our DFT code (217 atoms): 1,531 s on 16 vCPUs (Intel Xeon)."]}